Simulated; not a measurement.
{"series": "β-Hydride elimination from Et in MHEt, in the gas", "what_changes": "the central atom, M", "about": "These values are gathered from the members' own records, and the series may have further members that aren't given here. A pair of members is compared in the methods that have both. The methods disagree on it if two put it in opposite orders, each by more than any stated margin, and it's otherwise too close to tell if one is within that margin. Signs are counted likewise. A percentage is null where the mean size is within the margin. Agreement between methods doesn't show that they're right.", "quantities": [{"quantity": "the reaction's enthalpy at 298 K, in kJ/mol", "methods_and_checks": ["Single points, in Gaussian bases, on PBE0-D3(BJ) structures, with shared vibrational and spin–orbit terms. CCSD(T) is in a triple-zeta basis, with MP2's correction to quadruple zeta. A member may never have been made. The check that follows covers only the members that are marked as within it. On 16 measured enthalpies of reductive elimination (of H2, CH4, SiH4 or a halogen, mostly from groups 13 and 14), ωB97M-V is off by a mean of 11 kJ/mol (3.7%), and passes the marks that were set beforehand."], "members": [{"member": "ZnHEt", "ωB97M-V": 101.4, "PBE0-D3(BJ)": 117.3, "r²SCAN-D4": 110.0, "ωB97M(2)": 106.3, "CCSD(T)": 109.1}, {"member": "SeHEt", "ωB97M-V": 86.5, "PBE0-D3(BJ)": 101.6, "r²SCAN-D4": 92.7, "ωB97M(2)": 89.6, "CCSD(T)": 84.1}, {"member": "TeHEt", "note": "In ωB97M-V, the saddle is a mixture of spins (⟨S²⟩ is 0.94, against 0.00 for a pure singlet), and its energy isn't corrected for that. Its own record has more doubts.", "ωB97M-V": 92.8, "PBE0-D3(BJ)": 108.0, "r²SCAN-D4": 99.3, "ωB97M(2)": 96.3, "CCSD(T)": 92.2}], "agreement": {"margin": 4.0, "all methods": {"on_each_member's_sign": {"agree": 3, "disagree": 0}, "on_each_pair's_order": {"agree": 3, "disagree": 0}}, "PBE0-D3(BJ) against ωB97M-V": {"on_each_member's_sign": {"agree": 3, "disagree": 0}, "on_each_pair's_order": {"agree": 3, "disagree": 0}, "mean_difference": 15.4, "mean_absolute_difference_as_percent_of_the_mean_size": 16.5, "mean_absolute_difference_in_changes_between_members_as_percent_of_their_mean_size": 5.4}, "r²SCAN-D4 against ωB97M-V": {"on_each_member's_sign": {"agree": 3, "disagree": 0}, "on_each_pair's_order": {"agree": 3, "disagree": 0}, "mean_difference": 7.1, "mean_absolute_difference_as_percent_of_the_mean_size": 7.6, "mean_absolute_difference_in_changes_between_members_as_percent_of_their_mean_size": 16.1}, "ωB97M(2) against ωB97M-V": {"on_each_member's_sign": {"agree": 3, "disagree": 0}, "on_each_pair's_order": {"agree": 3, "disagree": 0}, "mean_difference": 3.83, "mean_absolute_difference_as_percent_of_the_mean_size": 4.1, "mean_absolute_difference_in_changes_between_members_as_percent_of_their_mean_size": 12.1}, "CCSD(T) against ωB97M-V": {"on_each_member's_sign": {"agree": 3, "disagree": 0}, "on_each_pair's_order": {"agree": 3, "disagree": 0}, "mean_difference": 1.57, "mean_absolute_difference_as_percent_of_the_mean_size": 3.8, "mean_absolute_difference_in_changes_between_members_as_percent_of_their_mean_size": 67.8}}}, {"quantity": "the saddle point's enthalpy over the separate reactants at 298 K, in kJ/mol", "methods_and_checks": ["Single points, in Gaussian bases, on PBE0-D3(BJ) structures, with shared vibrational and spin–orbit terms. CCSD(T) is in a triple-zeta basis, with MP2's correction to quadruple zeta. A member may never have been made. The check that follows covers only the members that are marked as within it. A check on 9 measured activation energies (of β-hydride elimination from alkyls of B, Al and Ga, and of the decay of SiH4, Si2H6 and GeH4) missed its marks, as only 5 gave a saddle in PBE0. With ωB97M-V added for such saddles, 9 of the same cases give one, and ωB97M-V is off by a mean of 10 kJ/mol (6.3%), and most on Si2H6, whose saddle lies under its products. Its changes between like molecules are 83% off, and too few are clear for a verdict."], "members": [{"member": "ZnHEt", "ωB97M-V": 184.7, "PBE0-D3(BJ)": 181.2, "r²SCAN-D4": 166.1, "ωB97M(2)": 186.5, "CCSD(T)": 183.0}, {"member": "SeHEt", "ωB97M-V": 266.3, "PBE0-D3(BJ)": 248.2, "r²SCAN-D4": 230.4, "ωB97M(2)": 267.3, "CCSD(T)": 251.0}, {"member": "TeHEt", "note": "In ωB97M-V, the saddle is a mixture of spins (⟨S²⟩ is 0.94, against 0.00 for a pure singlet), and its energy isn't corrected for that. Its own record has more doubts.", "ωB97M-V": 214.5, "PBE0-D3(BJ)": 206.2, "r²SCAN-D4": 187.0, "ωB97M(2)": 226.8}], "agreement": {"margin": 4.0, "all methods": {"on_each_member's_sign": {"agree": 3, "disagree": 0}, "on_each_pair's_order": {"agree": 3, "disagree": 0}}, "PBE0-D3(BJ) against ωB97M-V": {"on_each_member's_sign": {"agree": 3, "disagree": 0}, "on_each_pair's_order": {"agree": 3, "disagree": 0}, "mean_difference": -9.97, "mean_absolute_difference_as_percent_of_the_mean_size": 4.5, "mean_absolute_difference_in_changes_between_members_as_percent_of_their_mean_size": 17.9}, "r²SCAN-D4 against ωB97M-V": {"on_each_member's_sign": {"agree": 3, "disagree": 0}, "on_each_pair's_order": {"agree": 3, "disagree": 0}, "mean_difference": -27.3, "mean_absolute_difference_as_percent_of_the_mean_size": 12.3, "mean_absolute_difference_in_changes_between_members_as_percent_of_their_mean_size": 21.2}, "ωB97M(2) against ωB97M-V": {"on_each_member's_sign": {"agree": 3, "disagree": 0}, "on_each_pair's_order": {"agree": 3, "disagree": 0}, "mean_difference": 5.03, "mean_absolute_difference_as_percent_of_the_mean_size": 2.3, "mean_absolute_difference_in_changes_between_members_as_percent_of_their_mean_size": 13.8}, "CCSD(T) against ωB97M-V": {"on_each_member's_sign": {"agree": 2, "disagree": 0}, "on_each_pair's_order": {"agree": 1, "disagree": 0}, "mean_difference": -8.5, "mean_absolute_difference_as_percent_of_the_mean_size": 3.8, "mean_absolute_difference_in_changes_between_members_as_percent_of_their_mean_size": 16.7}}}]}